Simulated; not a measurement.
{"formula": "SrMgSbF", "space_group": "P4/nmm", "property": "self-trapping of a carrier as a small polaron", "of": {"carrier": "hole"}, "method": {"name": "r²SCAN supercell at one k-point, searched from several distortions in PBEsol, with the carrier's self-interaction avoided by taking its energy from an orbital of the distorted, neutral cell and its forces from a run with a twentieth of it", "program": "VASP 6.6.1, with our DFT code for the permittivities", "known_error": "In 34 cases in oxides and halides, of which only three were free holes, it agreed with measurement on whether a carrier traps itself."}, "notes": ["The supercell has 48 atoms, and its images lie 10.0 Å apart. In that cell, at one mean-value k-point, away from Γ, VASP relaxed three starting distortions with PBEsol, in which none bound the hole, and then the likeliest of them with r²SCAN. In r²SCAN, at that k-point, the undistorted cell's highest filled orbital is 90% on Sb and 6% on Sr, counting only what lies within spheres about the atoms.", "A starting distortion around a single atom was calculated for Sb and F, and for no other element.", "The values leave out spin–orbit coupling.", "The remaining notes are on the crystal's structure and ground state.", "The gap in r²SCAN is typically 20 to 30% too narrow, by our tests.", "With spin–orbit coupling a gap in r²SCAN is usually too narrow, so it needn't be nearer the real one than the gap without."], "structure": {"origin_choice": 2, "cell": {"a": 4.467, "c": 9.442}, "sites": [["Sr", "2c", 0.25, 0.25, 0.3725], ["Mg", "2a", 0.75, 0.25, 0], ["Sb", "2c", 0.25, 0.25, 0.8121], ["F", "2b", 0.75, 0.25, 0.5]], "relaxed_in": "r²SCAN", "starting_structure": "a calculated one from the Alexandria database"}, "values": {"trapping_energy_eV": 0.0}, "ground_state": {"method": "r²SCAN", "program": "our DFT code", "energy_above_hull_meV_per_atom": 24, "magnetic_order": "none"}, "notes_on_the_results": {"notes": ["No self-trapped hole was found. From the likeliest starting structure it spread too far to count as localised in both functionals, even when the forces that it exerts on the atoms were artificially increased. So the trapping energy is given as 0. A large polaron, wider than the cell, isn't ruled out."]}, "run_times": {"this_property": ["Our DFT code, r²SCAN DFPT Γ-point phonons, permittivity and Born charges with their ground state (8 atoms, 72 k-points, 200-point k-mesh for the density and further k-points of its own for the field's response): 53 s on 16 vCPUs (AMD EPYC)."]}}